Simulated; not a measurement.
{"formula": "Eu4Cd2TlPb", "space_group": "P4/mmm", "property": "magnetic ground state among collinear orders", "method": {"name": "r²SCAN", "program": "dft", "known_error": "On compounds whose moments are Eu's in our tests, it told rightly whether a magnet has a net moment or is an antiferromagnet in 40 of 65, gave a net moment to 25 of the 51 antiferromagnets, and gave moments to all 6 that have no magnetic order. Its competing phases and elements may have used any of our builds. Put on one zero, their energies agreed within 0.13 meV per atom in nine of ten, but about one magnetic run in fifty ended in another state."}, "notes": ["The moments are spins alone, and a site's is that within a sphere whose radius is about 0.4 of its atom's shortest bond.", "The values with spin–orbit coupling rest on a further run, with no atom moved and the spins started along c. All the others leave it out.", "r²SCAN puts Eu's filled 4f levels too high, which narrows the gap of a compound of divalent Eu or closes it, and its volume can be 5% too small.", "r²SCAN can choose the wrong magnetic order in a metal."], "caution": "Some of these results are doubtful; see the notes after them.", "values": {"magnetic_order": "antiferromagnetic", "kind_of_order_is_decided_in_this_method": true, "net_moment_μB_per_formula_unit": 0.0, "site_moments_μB": {"Eu": [6.93, -6.93]}, "with_spin_orbit": {"sizes_of_spin_moments_μB": {"Eu": 6.88}}, "without_it_on_the_same_k_points": {"sizes_of_spin_moments_μB": {"Eu": 6.92}}, "list_of_orders": [{"order": "the ground state's order (spins opposed in all of the Eu–Eu pairs at 3.89 Å, half at 3.95 Å and all at 3.97 Å)", "energy_meV_per_magnetic_atom": -17.6}, {"order": "spins opposed in all of the Eu–Eu pairs at 3.89 Å, half at 3.95 Å and none at 3.97 Å", "energy_meV_per_magnetic_atom": -15.3}, {"order": "spins opposed in none of the Eu–Eu pairs at 3.89 Å, all at 3.95 Å and none at 3.97 Å", "energy_meV_per_magnetic_atom": -10.0}, {"order": "spins opposed in none of the Eu–Eu pairs at 3.89 Å, all at 3.95 Å and all at 3.97 Å", "energy_meV_per_magnetic_atom": -8.8}, {"order": "parallel spins", "energy_meV_per_magnetic_atom": 0}]}, "structure": {"cell": {"a": 5.575, "c": 7.9}, "sites": [["Eu", "4i", 0, 0.5, 0.2522], ["Cd", "1a", 0, 0, 0], ["Cd", "1d", 0.5, 0.5, 0.5], ["Tl", "1b", 0, 0, 0.5], ["Pb", "1c", 0.5, 0.5, 0]], "relaxed_in": "r²SCAN", "starting_structure": "a calculated one from the Open Quantum Materials Database"}, "ground_state": {"method": "r²SCAN", "program": "dft", "energy_above_hull_meV_per_atom": 0}, "notes_on_the_results": {"notes": ["By their coarse meshes of k-points, the list's energies can be several meV off.", "Spins are opposed in all of the Eu–Eu pairs at 3.92 Å and in half at 3.94 Å.", "This is the lowest state found from 13 collinear starts. The list's distances and energies, per Eu, are from rougher runs with fewer k-points, on the structure relaxed from parallel spins. With the two compared states relaxed and with the full k-points, this state lies 16.6 meV per Eu below parallel spins. The list leaves out further states, from −8.4 up.", "In its magnetic order, a distortion strains the crystal by up to 0.3%, which is averaged out in the structure that is given.", "Spin–orbit coupling takes the ground state's density of states at the Fermi level from 0.57 to 0.77 per eV per atom. So large a change may come from a sharp peak, and is then unreliable."]}}